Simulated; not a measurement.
{"formula": "AlSnS2", "space_group": "R-3m", "property": "orbital make-up of the electronic states", "method": {"name": "r²SCAN, with Löwdin's projections of the states", "program": "our DFT code", "known_error": "In our tests on 61 crystals, our DFT code and VASP agreed within 0.05 eV on a centre and 1 point on a share nine times in ten, but another choice of orbitals often changes a share by 10 to 60% of itself, and typically moves a centre by 0.1 eV, or by 0.3 for an early metal's d and 0.7 for a metal's p."}, "notes": ["Our DFT code projects the states on free atoms' orbitals, made orthogonal by Löwdin's method, and our own script averages over energy, so counts and shares are approximate.", "A shell's centre is the mean energy of the middle 80% of its filled states, over all its element's atoms, and its marks are the means around their 10% and 90% points. Its count includes its share of the bonds, so a formally empty shell has one too.", "Energies are from the Fermi level, and states are counted down to −17 eV. A shell may have gaps between its marks, so its centre is a mean and needn't be a level. Weight in a distant band can pull a mark far out, and the centre too.", "Densities of states are of both spins, and are converged to about 5%, except beside narrow peaks and in dips. Those at the Fermi level are averaged over about 0.1 eV, so beside a steep edge they take in its tail.", "The rest of the states lies in shells that aren't named, such as most elements' outer s, or in no orbital, as between the atoms.", "These states are calculated without spin–orbit coupling, which would split Sn 5p."], "structure": {"cell": {"a": 3.472, "c": 24.304}, "sites": [["Al", "3a", 0, 0, 0], ["Sn", "3b", 0, 0, 0.5], ["S", "6c", 0, 0, 0.3871]], "relaxed_in": "r²SCAN", "starting_structure": "a calculated one from the Alexandria database"}, "values": {"filled_shells": {"Al 3p": {"electrons_per_atom": 1.7, "centre_eV": null, "lower_mark_eV": null, "upper_mark_eV": -2.1}, "Sn 5s": {"electrons_per_atom": 1.7, "centre_eV": -6.34, "lower_mark_eV": -8.9, "upper_mark_eV": -1.4}, "Sn 5p": {"electrons_per_atom": 2.0, "centre_eV": -3.07, "lower_mark_eV": null, "upper_mark_eV": -0.8}, "S 3p": {"electrons_per_atom": 4.7, "centre_eV": -3.01, "lower_mark_eV": -6.0, "upper_mark_eV": -0.9}}, "states_at_the_fermi_level_per_eV_per_atom": 0.16, "mean_states_per_eV_per_atom_in_ranges_from_the_fermi_level": {"−1.5 to 0 eV": 0.53, "−0.3 to 0 eV": 0.17, "0 to 0.3 eV": 0.15, "0 to 1.5 eV": 0.13}, "shares_at_the_fermi_level_percent": {"Sn 5p": 46, "S 3p": 29, "Sn 5s": 20, "Al 3p": 1, "the rest": 5}, "states_at_the_fermi_level_per_eV_per_atom_of_its_element": {"Al 3p": 0.009, "Sn 5s": 0.13, "Sn 5p": 0.3, "S 3p": 0.094}}, "ground_state": {"method": "r²SCAN", "program": "our DFT code", "energy_above_hull_meV_per_atom": 81, "magnetic_order": "none"}, "notes_on_the_results": {"notes": ["Part of Al 3p lies far down, among the s bands, which pull its lower mark down to −13.7 eV, and can pull its centre too, which comes out at −7.30 eV, so neither is given as a value.", "Part of Sn 5p lies far down, among the s bands, which pull its lower mark down to −8.5 eV, so that isn't given as a value.", "Within 1.5 eV of the Fermi level the density of states, per eV and atom and averaged over about 0.1 eV, is highest (0.88) at −1.40 eV. Within 1.5 eV of the Fermi level it is lowest (0.12) at the upper end of that range."]}, "run_times": {"this_property": ["Our DFT code, r²SCAN single point with density of states (4 atoms, 12×12×12 k-mesh, 22×22×22 k-mesh for the density of states): 12 s on 16 vCPUs (AMD EPYC)."]}}